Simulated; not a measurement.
{"formula": "Cu2(HF)2(HF2)F2", "space_group": "C2/c", "property": "band gap", "method": {"name": "HSE06, without phonons or spin–orbit coupling", "program": "dft", "known_error": "In our tests on 44 magnetic insulators of 3d metals, HSE06 missed the measured gap, mostly an edge of absorption, by 0.7 eV on average, and was usually too wide."}, "notes": ["The least direct gap is taken within one spin.", "HSE06's band edges were sought on its k-mesh, at points where the ground state's bands lie at or near their edges, and where its own levels pointed to a narrower gap. So a place that symmetry doesn't fix is usually taken from those bands, and is only rough.", "Coordinates of k are in the reciprocal axes of the conventional cell.", "The remaining notes are on the crystal's structure and ground state.", "r²SCAN can choose the wrong magnetic order, or give one to a crystal that really has none."], "caution": "The crystal's structure or ground state is in some doubt; see the notes after the results.", "structure": {"cell": {"a": 9.966, "b": 5.736, "c": 10.113, "beta": 117.41}, "sites": [["Cu", "8f", 0.0762, 0.2452, 0.0027], ["H", "4e", 0, 0.4832, 0.25], ["H", "8f", 0.1701, 0.0791, 0.7606], ["F", "8f", 0.0024, 0.4845, 0.3633], ["F", "8f", 0.1105, 0.0467, 0.623], ["F", "8f", 0.2143, 0.1112, 0.875]], "relaxed_in": "r²SCAN", "starting_structure": "a calculated one from the Alexandria database"}, "values": {"band_gap_eV": 0.61, "gap_type": "indirect", "valence_top_at": "zone-boundary point k = (1, 0, 0)", "conduction_bottom_at": "near k = (0.01, 0.41, 0.01)", "least_direct_gap_eV": 0.65, "least_direct_gap_at": "zone-boundary point k = (1, 0, 0)", "sizes_of_the_largest_moments_within_atomic_spheres_μB": {"Cu": 0.44}}, "ground_state": {"method": "r²SCAN", "program": "dft", "energy_above_hull_meV_per_atom": 62, "band_gap_eV": 0.16, "magnetic_order": "ferromagnetic", "kind_of_order_is_decided_in_this_method": false}, "notes_on_the_results": {"notes": ["Both edges belong to the minority spin.", "The remaining notes are on the crystal's structure and ground state.", "The magnetic order is undecided, since the lowest states are too close to rank with confidence."]}, "run_times": {"this_property": ["HSE06 single point with band energies, 3 runs (22 atoms, 30 k-points, bands at 5 k-points, spin-polarised): 51 to 93 s each on 16 vCPUs (Intel Xeon), summing to 3.3 min.", "PBEsol+U single point, 2 runs (22 atoms, 15 k-points, spin-polarised): 9 s each on 4 vCPUs (Intel Xeon).", "PBEsol+U search for the lowest filling of the orbitals (22 atoms, 15 k-points, spin-polarised, light settings): 96 s on 4 vCPUs (Intel Xeon).", "Together these used 60 vCPU-minutes."]}}